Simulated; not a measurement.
{"formula": "Eu(SO4)Cl", "space_group": "P2_1/c", "property": "relaxed structure and formation energy", "method": {"name": "r²SCAN", "program": "dft", "known_error": "On oxides and halides in our tests, it missed measured formation enthalpies by 0.07 eV per atom and volumes by 1% on average. Its competing phases and elements may have used any of our builds. Put on one zero, their energies agreed within 0.13 meV per atom in nine of ten, but about one magnetic run in fifty ended in another state."}, "notes": ["A learned potential took the relaxation's first steps, and DFT finished it. No distortion of lower symmetry was looked for, except any that an order of spins or orbitals brings, so the crystal may be unstable against one.", "The hull is built from a list of measured and predicted phases of these elements, in the same method. Most of those were relaxed by a learned potential and then loosely by DFT, which in a few left the potential's cell as it was.", "The states at the Fermi level are averaged over about 0.1 eV.", "A label such as O1 counts that element's sites, in the structure's order.", "Our list of phases has no other structure of this formula, so none was compared.", "r²SCAN can make the volume of a compound of divalent Eu 5% too small. It also binds trivalent Eu too weakly, by about 0.6 eV for each Eu atom beyond its usual error, in our test against measurement.", "r²SCAN can choose the wrong magnetic order in a metal."], "caution": "Some of these results are doubtful; see the notes after them.", "values": {"formation_energy_eV_per_atom": -2.149, "energy_above_hull_meV_per_atom": 0, "cohesive_energy_eV_per_atom": 4.69, "band_gap_eV": 0.0, "states_at_fermi_level_per_eV_per_atom": 0.43, "unenhanced_sommerfeld_coefficient_mJ_per_K2_per_mol_of_atoms": 1.01, "density_g_per_cm3": 4.46, "volume_Å3_per_atom": 15.08, "magnetic_order": "ferromagnetic", "kind_of_order_is_decided_in_this_method": false, "net_moment_μB_per_formula_unit": 6.0, "dimensions_of_bonding": 3, "is_polar": false, "nearest_neighbours_Å": {"S–O": 1.46, "Eu–O": 2.31, "Eu–Cl": 2.82}, "neighbours": {"Eu": "6 O at 2.31 to 2.76 Å and 3 Cl (1 at 2.82, 1 at 3.01 and 1 at 3.02 Å)", "S": "4 O (2 at 1.46, 1 at 1.48 and 1 at 1.51 Å)", "Cl": "3 Eu (1 at 2.82, 1 at 3.01 and 1 at 3.02 Å)", "O1 and O4": "1 S at 1.46 Å and 1 Eu at 2.31 to 2.37 Å", "O2": "1 S at 1.51 Å and 2 Eu at 2.41 and 2.49 Å", "O3": "1 S at 1.48 Å and 2 Eu at 2.45 and 2.76 Å"}, "shortest_distances_of_other_pairs_Å": {"Eu–S": 3.25}, "lowest_mixture_of_other_formulas": [{"formula": "Eu2(SO4)3", "space_group": "C2/c", "share_of_atoms": 0.809, "formation_energy_eV_per_atom": -2.111, "structure_is_by_analogy": true}, {"formula": "Eu2Cl5", "space_group": "C2/c", "share_of_atoms": 0.167, "formation_energy_eV_per_atom": -2.617, "structure_is_by_analogy": true}, {"formula": "Cl2", "space_group": "Cmce", "share_of_atoms": 0.024, "formation_energy_eV_per_atom": -0.108, "structure_is_from": "the Materials Project"}], "energy_above_that_mixture_meV_per_atom": -1}, "structure": {"cell": {"a": 9.58, "b": 6.632, "c": 6.891, "beta": 105.27}, "sites": [["Eu", "4e", 0.2388, 0.096, 0.171], ["S", "4e", 0.3552, 0.559, 0.206], ["Cl", "4e", 0.0259, 0.1371, 0.8026], ["O", "4e", 0.2797, 0.7518, 0.1923], ["O", "4e", 0.2807, 0.071, 0.53], ["O", "4e", 0.3426, 0.0575, 0.8835], ["O", "4e", 0.4944, 0.0887, 0.2952]], "relaxed_in": "r²SCAN", "before_relaxation": {"source": "a guess, made by putting other elements into another crystal's structure, and relaxing or resizing it with learned potentials", "space_group": "P2_1/c", "cell": {"a": 9.637, "b": 6.661, "c": 6.967, "beta": 104.95}, "sites": [["Eu", "4e", 0.24, 0.0957, 0.1688], ["S", "4e", 0.3594, 0.5557, 0.2062], ["Cl", "4e", 0.029, 0.1537, 0.8136], ["O", "4e", 0.2866, 0.7491, 0.1882], ["O", "4e", 0.2893, 0.0729, 0.5316], ["O", "4e", 0.3411, 0.0582, 0.8793], ["O", "4e", 0.4897, 0.0821, 0.2862]]}}, "notes_on_the_results": {"notes": ["Through its 3 Cl and 6 O, Eu shares faces with 2 Eu, edges with 1 Eu and 1 S, and corners with 2 Eu and 4 S. Through its 4 O, S shares an edge with 1 Eu, and corners with 4 Eu.", "The formation energy is relative to distorted bcc Eu (antiferromagnetic in r²SCAN), orthorhombic S₈, Cl₂ molecules and O₂ molecules.", "Its Eu has a moment of about 6 μB, which marks it as trivalent, or nearly so. The real trivalent ion has no moment in its ground state, since its orbital moment, which is left out here, cancels its spin. r²SCAN also puts its one empty majority-spin 4f level at or just above the Fermi level, which closes any real gap or makes it far too narrow.", "The magnetic order is undecided, since the lowest states are too close to rank with confidence.", "Any gap is under 0.05 eV. Its Fermi level lies about 0.3 eV below a gap of about 4.0 eV, with 4 holes between them for every 28 atoms. r²SCAN puts europium's filled 4f states too high, which often closes a gap, and then makes its magnetic order unreliable. In that functional the crystal's electrons nearly fill whole bands, so the real one may well be a semiconductor."]}, "run_times": {"relaxation_and_ground_state": ["The learned potential PET-OMat, first guess at the structure, which DFT may not use (28 atoms): 8 s on 4 vCPUs (Intel Xeon).", "r²SCAN single point, 19 runs (spin-polarised): from 9 s (28 atoms, 48 k-points, light settings) to 70 s (28 atoms, 224 k-points) on 16 vCPUs, summing to 9.0 min.", "r²SCAN relaxation (28 atoms, 90 k-points, spin-polarised, 8 steps): 37 s on 16 vCPUs (AMD EPYC).", "r²SCAN single point with band energies, 2 runs (28 atoms, 224 k-points, spin-polarised): 88 s (bands at 26 k-points) and 1.7 min (bands at 180 k-points) on 16 vCPUs (Intel Xeon).", "Together these used 3.4 vCPU-hours."]}}